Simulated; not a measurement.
{"series": "Crystals of M(iPr-guan)2Cl (iPr-guan is CC(C)N=C(N(C)C)[N-]C(C)C)", "what_changes": "the metal M, or the crystal's form", "about": "These values are gathered from the members' own records, and the series may have further members that aren't given here. A pair of members is compared in the methods that have both. The methods disagree on it if two put it in opposite orders, each by more than any stated margin, and it's otherwise too close to tell if one is within that margin. Signs are counted likewise. A percentage is null where the mean size is within the margin. Agreement between methods doesn't show that they're right.", "quantities": [{"quantity": "the static energy of sublimation, in kJ/mol", "methods_and_checks": ["Plane-wave PAW DFT in VASP 6.6.1, at 520 eV, without spin–orbit coupling. rev-vdW-DF2 relaxed the crystal, with its cell and in its starting symmetry unless a mode at Γ proved clearly unstable, and the free molecule. r²SCAN-D4, r²SCAN+rVV10 and, in all but the dearest crystals, PBE0-D4 are single points on those structures. The compound is taken to stay this crystal and to evaporate whole: melting, other crystal forms, the loss of a ligand and decomposition weren't calculated, so a value doesn't show that it can be sublimed. In a check against measurements, rev-vdW-DF2 met our marks for enthalpies and temperatures, but missed our mark for changes between like compounds. They're mostly halides, carbonyls, cyclopentadienyls and β-diketonates, with no amide or alkoxide. Some vibrations, single points and gases' shapes were redone after its first scores. On 69 measured crystals the enthalpy's mean error was 13% in rev-vdW-DF2, 13% in r²SCAN-D4, 19% in r²SCAN+rVV10 and 11% in PBE0-D4, with biases of +8%, +3%, +17% and +3%. Part of that is the measurements', as two of one compound differ by 13% on average, in the 39 that have several. In rev-vdW-DF2 the change between 92 like pairs was off by 14 kJ/mol (81% of its mean size), with the right sign in 40 of the 53 changes of 10 kJ/mol or more. On 29, the kelvins at which a measured pressure is reached were off by 8%, 12%, 8% and 12%, in that order of methods, and the pressures by a mean 1.0, 1.6, 1.0 and 1.7 powers of ten. For the 16 metal-organics, hypothetical packings included, log10 of the calculated pressure over the measured one averaged +1.2, +1.9, +0.1 and +2.4, and 9 M(acac)3's entropies of sublimation were 12 to 20% too high, which r²SCAN+rVV10's high enthalpies offset. Hypothetical packings were off by 24% in 25 enthalpies and 15% in 6 temperatures, in rev-vdW-DF2. The worst temperature, ZrBr4's, was off by -44%."], "members": [{"member": "Al(iPr-guan)2Cl in P2_1/c, COD 4300830", "rev-vdW-DF2": 143.9, "r²SCAN-D4": 129.2, "r²SCAN+rVV10": 150.6, "PBE0-D4": 119.1}, {"member": "Ga(iPr-guan)2Cl in P2_1/c, hypothetical, packed as its analogue in COD 4300830", "rev-vdW-DF2": 142.7, "r²SCAN-D4": 129.5, "r²SCAN+rVV10": 149.9, "PBE0-D4": 120.3}, {"member": "In(iPr-guan)2Cl in P2_1/c, hypothetical, packed as its analogue in COD 4300830", "rev-vdW-DF2": 138.8, "r²SCAN-D4": 124.0, "r²SCAN+rVV10": 144.4, "PBE0-D4": 116.8}], "agreement": {"margin": 2.0, "all methods": {"on_each_member's_sign": {"agree": 3, "disagree": 0}, "on_each_pair's_order": {"agree": 2, "disagree": 0, "too_close_to_tell": 1}}, "r²SCAN-D4 against rev-vdW-DF2": {"on_each_member's_sign": {"agree": 3, "disagree": 0}, "on_each_pair's_order": {"agree": 2, "disagree": 0, "too_close_to_tell": 1}, "mean_difference": -14.2, "mean_absolute_difference_as_percent_of_the_mean_size": 10.0, "mean_absolute_difference_in_changes_between_members_as_percent_of_their_mean_size": 31.4}, "r²SCAN+rVV10 against rev-vdW-DF2": {"on_each_member's_sign": {"agree": 3, "disagree": 0}, "on_each_pair's_order": {"agree": 2, "disagree": 0, "too_close_to_tell": 1}, "mean_difference": 6.5, "mean_absolute_difference_as_percent_of_the_mean_size": 4.6, "mean_absolute_difference_in_changes_between_members_as_percent_of_their_mean_size": 31.4}, "PBE0-D4 against rev-vdW-DF2": {"on_each_member's_sign": {"agree": 3, "disagree": 0}, "on_each_pair's_order": {"agree": 2, "disagree": 0, "too_close_to_tell": 1}, "mean_difference": -23.1, "mean_absolute_difference_as_percent_of_the_mean_size": 16.3, "mean_absolute_difference_in_changes_between_members_as_percent_of_their_mean_size": 54.9}}}]}